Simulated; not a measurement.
{"formula": "Mn3O4", "space_group": "I4_1/amd", "property": "the band gap in LAK, TASK, mTASK or HLE17, semilocal stand-ins for a hybrid", "method": {"name": "a meta-GGA made for gaps, starting from the crystal as relaxed in r²SCAN+U (U = 1.7 eV on Mn)", "program": "VASP 6.6.1", "settings": {"functional": "mTASK"}, "run_in": "mTASK", "in_general": "Each meta-GGA is self-consistent on the ground state's structure and magnetic order, without spin–orbit coupling. In our tests against measured gaps, mean errors for s–p semiconductors and wide-gap insulators were: TASK +0.1 and −0.5 eV, mTASK +0.4 and +0.5, LAK −0.2 and −2.4, HLE17 −0.3 and −1.7, and r²SCAN −0.6 and −2.5. All were low for oxides with empty d shells, and TASK averaged −0.7 in oxides and fluorides. VASP gives the levels, and our own scripts find the band edges. Any check in GPAW calls Libxc through a wrapper of our own for LAK and HLE17, and makes some of its PAW files afresh."}, "structure": {"origin_choice": 2, "cell": {"a": 5.78, "c": 9.48}, "sites": [["Mn", "4a", 0, 0.75, 0.125], ["Mn", "8d", 0, 0, 0.5], ["O", "16h", 0, 0.0277, 0.258]], "relaxed_in": "r²SCAN+U (U = 1.7 eV on Mn)", "starting_structure": "a measured one from the Crystallography Open Database"}, "values": {"band_gap_in_mTASK_in_eV": 1.27, "excess_of_the_least_direct_gap_over_the_band_gap_in_mTASK_in_eV": 0.03}, "notes_on_the_results": {"notes": ["Band gap in mTASK, by VASP, on the structure and in the magnetic order that r²SCAN+U gave: 1.27 eV, indirect, from a point near k = (0.38, 0.34, 0.49) to a point near k = (0.52, 0.48, 0.39). At their nearest, the two edges' k-points lie 0.20 Å⁻¹ apart. The least direct gap is 1.30 eV, at a point near k = (0.5, 0.5, 0.4). It has no U, but was started by a run in r²SCAN with one, in the ground state's filling of the d orbitals, and kept that filling. Here k is in the reciprocal axes of the conventional cell.", "Band gap in r²SCAN+U itself, by our DFT code in the ground state: 1.44 eV, indirect, from a point near k = (0.38, 0.34, 0.49) to a point near k = (0.5, 0.5, 0.36).", "Moments within atomic spheres in mTASK: Mn 3.50 to 4.11 μB (r²SCAN+U has 3.35 to 4.03)."]}, "run_times": {"this_calculation": ["VASP, mTASK ground state and band-edge search, including its r²SCAN+U start (14 atoms, 4×4×4 k-mesh, spin-polarised): 36 min on 16 vCPUs (Intel Xeon)."]}}